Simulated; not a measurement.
{"formula": "ScZrCoPt", "space_group": "F-43m", "property": "orbital make-up of the electronic states", "method": {"name": "r²SCAN, with Löwdin's projections of the states", "program": "our DFT code", "known_error": "In our tests on 61 crystals, our DFT code and VASP agreed within 0.05 eV on a centre and 1 point on a share nine times in ten, but another choice of orbitals often changes a share by 10 to 60% of itself, and typically moves a centre by 0.1 eV, or by 0.3 for an early metal's d and 0.7 for a metal's p."}, "notes": ["Our DFT code projects the states on free atoms' orbitals, made orthogonal by Löwdin's method, and our own script averages over energy, so counts and shares are approximate.", "A shell's centre is the mean energy of the middle 80% of its filled states, over all its element's atoms, and its marks are the means around their 10% and 90% points. Its count includes its share of the bonds, so a formally empty shell has one too.", "Energies are from the Fermi level, and states are counted down to −12 eV, or −17 for Sc 3d and Zr 4d. A shell may have gaps between its marks, so its centre is a mean and needn't be a level. Weight in a distant band can pull a mark far out, and the centre too.", "Densities of states are of both spins, and are converged to about 5%, except beside narrow peaks and in dips. Those at the Fermi level are averaged over about 0.1 eV, so beside a steep edge they take in its tail.", "The rest of the states lies in shells that aren't named, such as most elements' outer s, or in no orbital, as between the atoms. Most metals' empty p shells aren't projected on, so their neighbours' counts and shares take in part of that weight.", "The d shell of Sc is wide enough to take in part of the neighbours' states, so its weight in the filled states and at the Fermi level can be too high.", "These states are calculated without spin–orbit coupling, which would split Pt 5d.", "The remaining notes are on the crystal's structure and ground state.", "r²SCAN puts the magnetic metals Cr, Fe and Co too low in energy beside many of their compounds, so one that has been made can seem unstable, most of all where that element is among its competing phases.", "A non-collinear magnetic order, of which none was calculated, may be lower.", "r²SCAN can give a metal moments that are too large, or that the real one lacks, and can choose the wrong order."], "caution": "The crystal's structure or ground state is in some doubt; see the notes after the results.", "structure": {"cell": {"a": 6.525}, "sites": [["Sc", "4a", 0, 0, 0], ["Zr", "4b", 0.5, 0.5, 0.5], ["Co", "4c", 0.25, 0.25, 0.25], ["Pt", "4d", 0.75, 0.75, 0.75]], "relaxed_in": "r²SCAN", "starting_structure": "a calculated one from the Alexandria database"}, "values": {"filled_shells": {"Sc 3d": {"electrons_per_atom": 1.8, "centre_eV": -2.69, "lower_mark_eV": -5.0, "upper_mark_eV": -0.6}, "Zr 4d": {"electrons_per_atom": 3.2, "centre_eV": -2.74, "lower_mark_eV": -5.1, "upper_mark_eV": -0.5}, "Co 3d": {"electrons_per_atom": 7.8, "centre_eV": -2.45, "lower_mark_eV": -3.9, "upper_mark_eV": -1.5}, "Pt 5d": {"electrons_per_atom": 8.9, "centre_eV": -4.41, "lower_mark_eV": -5.1, "upper_mark_eV": -2.9}}, "states_at_the_fermi_level_per_eV_per_atom": 0.57, "mean_states_per_eV_per_atom_in_ranges_from_the_fermi_level": {"−1.5 to 0 eV": 0.55, "−0.3 to 0 eV": 0.36, "0 to 0.3 eV": 0.83, "0 to 1.5 eV": 1.08}, "shares_at_the_fermi_level_percent": {"Zr 4d": 30, "Sc 3d": 23, "Pt 5d": 13, "Co 3d": 11, "the rest": 24}, "states_at_the_fermi_level_per_eV_per_atom_of_its_element": {"Sc 3d": 0.53, "Zr 4d": 0.67, "Co 3d": 0.25, "Pt 5d": 0.29}}, "ground_state": {"method": "r²SCAN", "program": "our DFT code", "energy_above_hull_meV_per_atom": 70, "magnetic_order": "antiferromagnetic"}, "repeats": [{"of": "the analysis of the shells", "report": ["Our own script projected VASP's r²SCAN states of our DFT code's structure on free atoms' orbitals, made orthogonal by Löwdin's method, so counts and shares are approximate.", "Filled states per atom, of the shells that this analysis covers, with their centre, and in brackets their mean energies around the 10% and the 90% mark: Sc 3d, 1.8 electrons at −2.69 eV (−5.05 to −0.61); Zr 4d, 3.2 electrons at −2.74 eV (−5.14 to −0.54); Co 3d, 7.8 electrons at −2.46 eV (−3.95 to −1.49); Pt 5d, 8.9 electrons at −4.41 eV (−5.08 to −2.95).", "Energies are from the Fermi level, and states are counted down to −12 eV, or −17 for Sc 3d and Zr 4d. A shell may have gaps between its marks, and a little weight in a distant band can pull either one far out. The d shell of Sc is wide enough to take in part of its neighbours' states, so its count can be too high."]}, {"of": "the analysis of the Fermi level", "report": ["Our own script projected VASP's r²SCAN states of our DFT code's structure on free atoms' orbitals, made orthogonal by Löwdin's method, so counts and shares are approximate.", "States at the Fermi level, per eV and per atom of each element: Sc 3d 0.515, Zr 4d 0.652, Co 3d 0.237 and Pt 5d 0.275. So the states there are 23% Sc 3d, 30% Zr 4d, 11% Co 3d, 13% Pt 5d and 23% in other orbitals. The d shell of Sc is wide enough to take in part of its neighbours' states, so its share can be too high.", "All the states, of both spins, per eV and atom: 0.548 at the Fermi level. Below it they average 0.357 over 0.3 eV and 0.545 over 1.5 eV, and above it 0.837 and 1.067.", "Within 1.5 eV of the Fermi level, and averaged over about 0.1 eV, that density is highest (1.61) at +1.45 eV. It is lowest (0.31) at −0.15 eV."]}], "notes_on_the_results": {"notes": ["Within 1.5 eV of the Fermi level the density of states, per eV and atom and averaged over about 0.1 eV, is highest (1.62) at +1.45 eV. Within 1.5 eV of the Fermi level it is lowest (0.32) at −0.15 eV.", "The remaining notes are on the crystal's structure and ground state.", "In its magnetic order, a distortion strains the crystal by up to 1.7%, which is averaged out in the structure that is given."]}, "run_times": {"this_property": ["Our DFT code, r²SCAN single point with density of states (16 atoms, 6×6×6 k-mesh, 12×12×12 k-mesh for the density of states, spin-polarised): 1.7 min on 16 vCPUs (AMD EPYC)."]}}